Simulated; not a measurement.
{"material": "amorphous SiO₂", "defect": "interstitial Ni", "method": "These results are calculated by density functional theory, in the hybrid HSE06 unless a key names another functional. The film is modelled by 6 periodic cells, with no surface, which were chosen from 12 for a low energy, a wide gap and few dangling bonds. First the learned potential PET-MAD-S 1.6 quenched them from the melt at about 80 K/ps, with springs to keep hot anions from pairing. r²SCAN then aged each by keeping whichever of over 100 local disturbances lowered it, and r²SCAN+rVV10 relaxed it to zero stress. Plain r²SCAN then relaxed its atoms once more. Each site is a random hollow of a cell. The film only relaxes about the defect, and isn't melted or annealed with it, so an impurity that was there during growth may be bonded otherwise. The search can move the defect by a bond or more, and to another place at each charge. Our plane-wave PAW DFT code relaxed each charge at fixed volume and spin, first in r²SCAN (500 eV) from distorted starts and from the neighbouring charges' structures, and then in HSE06 (450 eV) from the best of those, at the k-point (¼, ¼, ¼), with Γ too for the band edges. Spin–orbit coupling and zero-point motion are left out. Charged cells have Kumagai and Oba's correction, and vertical levels that of Gake et al., both in our own code, with the film's dielectric constants from perturbation theory in r²SCAN, at Γ in one to three of its cells. A carrier that is trapped away from the defect gets a point charge of its own, even in a neutral cell. Where such a neutral has one pair and no spin, the defect's point charge is shifted by the dipole of the ions' moves. With a distant carrier the correction is rough, and can be off by more than the error stated below.", "known_error": "In our tests, mostly on vacancies, H and main-group guests in oxides and nitrides, a site's thermodynamic level in HSE06 moved by 0.05 eV in VASP at the same structures (root mean square), by 0.2 in a cell four times as large, and by 0.2 with 60% more starts, which moved a mean of six sites by 0.1. Most hardly moved, and a few by 1 eV or more. Those starts moved HSE06's vertical levels by 0.4 eV, and formation energies in both HSE06 and r²SCAN by 0.2, apart from two sites in Si₃N₄. Where we compared them, HSE06's gaps of such cells lay from about 1.5 eV under measured ones (SiO₂ and AlN) to about 1 over (Nb₂O₅), so whether a level near an edge is in a real film's gap isn't settled.", "check_against_measurements": "In HSE06, eleven vertical levels in amorphous oxides were 0.9 eV from measured absorption, photoemission and detrapping energies (root mean square), which misses our bar of 0.6, though an absorption also has the attraction that these leave out. The error in a change was 1.2 eV, against 2.1 for predicting none. HSE06's thermodynamic levels in two silicate glasses failed against redox potentials in melts: under 80% of pairs were in order, and changes were worse than predicting none. A melt compensates each charge and these cells don't, and the errors follow the defect's charge, by about 1 eV for each unit.", "warnings": ["Some of these results are doubtful; see the notes after them."], "definitions": "A level is the Fermi level at which two relaxed charges are equal in energy, whatever barrier lies between them. A vertical level keeps the atoms of its first charge, and has no attraction between electron and hole. Each method's edges are its own highest filled and lowest empty levels of the same cell with nothing added. They can be tail states, and they and the film's own traps can lie on the miscoordinated atoms that a fast quench leaves. U is the level at which a charge gains an electron less that at which it loses one. It is given only at sites where every carrier is on or beside the defect, and the spin on the Ni changes in both steps with no bond between anions made or broken, so its mean needn't be the difference of the mean levels. A carrier counts as spread if under about half of it lies in a sphere of 15 atoms' volume. So small a cell can't hold a shallow, hydrogen-like state. A state with no unpaired electron is spin-restricted. Some vertical levels' final states were also tried with two unpaired electrons, of parallel or opposed spins, and the lowest that is on or beside the defect counts. Each method has its own state of each charge, which is the lowest that it found before any correction, except that one with a spread carrier has to be 0.7 eV lower to count, and one with a carrier trapped elsewhere 0.5 eV. Charges that weren't tried can be lower, as the film itself can trap further carriers. A bond is any contact within 0.45 Å of the covalent radii's sum that no third atom bridges at over 80°. But two cations, or two anions, that have two N or O neighbours in common count as bonded only if they share a filled orbital near the gap. Formation energies have the Fermi level at the method's own valence edge, and exchange atoms with fcc Ni. They leave out what the glass itself gained, where undoing the defect shows a gain. If the Ni held all the change, its formal valence would be the charge. An atom's spin or share is that in its Voronoi cell. Where a state lists contacts between the film's cations, two that have an N or O neighbour in common appear only if they share a filled orbital near the gap. A real bond can be missing from that list.", "charges_tried": ["+2", "+1", "0"], "charges_left_out_as_too_large_for_the_cell": ["+4", "+3"], "site": "6 of 6", "place_angstrom": [6.28, 9.28, 10.39], "the_host_cells_atoms_by_number_of_bonds_in_r2scan": {"O": {"2": 72}, "Si": {"4": 36}}, "structure_before_relaxing_made_from_the_r2scan_host": {"lattice_angstrom": [[11.895, -0.315, -0.535], [-0.315, 11.763, -0.245], [-0.535, -0.245, 11.568]], "positions_angstrom": {"O1": [7.01, 2.31, 7.44], "O2": [3.79, 7.68, 5.48], "O3": [6.27, 6.72, 5.61], "O4": [5.13, 6.77, 0.76], "O5": [3.93, 9.84, 2.13], "O6": [6.2, 2.15, 0.77], "O7": [4.77, 0.91, 2.58], "O8": [8.99, 0.63, 6.83], "O9": [10.83, 5.07, 5.82], "O10": [11.4, 1.51, 8.77], "O11": [4.18, 3.23, 3.4], "O12": [0.66, 2.2, 5.0], "O13": [10.05, 10.08, 6.47], "O14": [0.04, 6.63, 8.41], "O15": [2.13, 10.5, 0.28], "O16": [8.41, 5.44, 6.81], "O17": [2.08, 1.24, 6.97], "O18": [3.14, 10.77, 6.29], "O19": [2.69, 3.73, 0.5], "O20": [10.22, 3.77, 8.01], "O21": [8.09, 3.7, -0.16], "O22": [11.34, 9.87, 0.41], "O23": [8.19, 1.07, -0.55], "O24": [7.39, 6.51, 1.95], "O25": [7.14, 1.1, 5.07], "O26": [2.71, 5.65, 10.67], "O27": [1.07, 5.8, 0.58], "O28": [11.13, 7.71, 5.82], "O29": [10.66, 0.18, 4.89], "O30": [2.34, 1.82, 2.39], "O31": [4.39, 5.68, 4.0], "O32": [10.57, 6.44, 10.13], "O33": [2.72, 7.92, 7.86], "O34": [10.15, 0.17, 10.63], "O35": [3.76, 1.35, 0.21], "O36": [8.92, 3.07, 5.81], "O37": [5.31, 3.92, 5.64], "O38": [3.78, 5.61, 7.1], "O39": [8.96, 4.37, 2.26], "O40": [5.44, 11.28, 0.52], "O41": [9.53, -0.34, 1.28], "O42": [0.64, 4.11, 9.96], "O43": [2.88, 8.02, 0.55], "O44": [6.59, 4.36, 3.34], "O45": [10.07, 8.13, 8.19], "O46": [5.7, 10.63, 5.77], "O47": [10.46, 4.79, 0.2], "O48": [4.04, 7.93, 10.1], "O49": [5.84, 2.22, 9.77], "O50": [2.49, 10.02, 9.41], "O51": [0.55, 3.34, 7.46], "O52": [8.44, 6.0, 4.28], "O53": [2.68, 3.6, 5.96], "O54": [6.37, 9.0, 1.28], "O55": [4.45, 3.1, 7.88], "O56": [3.46, 1.0, 4.77], "O57": [0.42, 8.62, 10.13], "O58": [10.0, 2.28, 0.91], "O59": [5.52, 7.82, 3.32], "O60": [1.1, 1.72, 0.12], "O61": [11.25, 7.17, 1.14], "O62": [8.12, 10.59, 4.76], "O63": [6.15, 10.86, 3.13], "O64": [8.51, 7.96, 6.07], "O65": [1.36, 9.08, 2.39], "O66": [5.13, 0.51, 7.88], "O67": [4.7, 9.65, 8.07], "O68": [0.16, 11.23, 9.79], "O69": [-0.16, 0.5, 3.05], "O70": [0.94, 11.39, 4.85], "O71": [10.65, 9.41, 2.6], "O72": [1.41, 6.48, 6.14], "Si73": [6.69, 2.12, 11.11], "Si74": [2.58, 0.16, 5.86], "Si75": [11.22, 7.31, 8.96], "Si76": [-0.22, 8.99, 2.05], "Si77": [2.59, 9.38, 1.37], "Si78": [11.45, 6.03, 0.0], "Si79": [4.05, 4.07, 6.67], "Si80": [5.48, 10.26, 1.8], "Si81": [9.93, 8.48, 6.62], "Si82": [5.12, 0.99, 1.01], "Si83": [1.14, 10.05, 10.3], "Si84": [6.65, 11.24, 4.6], "Si85": [9.39, 3.79, 0.82], "Si86": [8.01, 1.81, 6.27], "Si87": [10.57, 10.74, 1.59], "Si88": [7.88, 6.53, 5.71], "Si89": [9.61, 0.86, 0.18], "Si90": [4.62, 10.83, 6.95], "Si91": [1.51, 4.69, 11.2], "Si92": [9.32, 11.23, 5.64], "Si93": [5.01, 7.03, 4.63], "Si94": [6.11, 7.49, 1.82], "Si95": [2.91, 6.91, 6.63], "Si96": [7.85, 5.31, 2.94], "Si97": [2.47, 2.16, 0.8], "Si98": [-0.25, 3.35, 8.85], "Si99": [0.13, 0.71, 4.62], "Si100": [1.46, 2.62, 6.36], "Si101": [9.59, 4.33, 6.61], "Si102": [5.17, 4.27, 4.07], "Si103": [5.61, 2.02, 8.21], "Si104": [-0.3, 0.79, 10.53], "Si105": [3.52, 8.88, 8.88], "Si106": [3.64, 1.73, 3.36], "Si107": [3.45, 6.96, 11.27], "Si108": [-0.07, 6.61, 6.78], "Ni109": [6.28, 9.28, 10.39]}}, "gap_in_hse06_ev": 7.48, "gap_in_r2scan_ev": 6.37, "levels": [{"charges": "+2/+1", "above_valence_edge_in_hse06_ev": 1.7, "below_conduction_edge_in_hse06_ev": 5.78, "above_valence_edge_in_r2scan_ev": 0.95}, {"charges": "+1/0", "above_valence_edge_in_hse06_ev": 4.19, "below_conduction_edge_in_hse06_ev": 3.3, "above_valence_edge_in_r2scan_ev": 2.78}], "vertical_levels": [{"from_charge": "+2", "to_charge": "+1", "above_valence_edge_in_hse06_ev": 2.8, "below_conduction_edge_in_hse06_ev": 4.68}, {"from_charge": "+1", "to_charge": "+2", "above_valence_edge_in_hse06_ev": 0.6, "below_conduction_edge_in_hse06_ev": 6.88}, {"from_charge": "+1", "to_charge": "0", "above_valence_edge_in_hse06_ev": 7.03, "below_conduction_edge_in_hse06_ev": 0.46}, {"from_charge": "0", "to_charge": "+1", "above_valence_edge_in_hse06_ev": 2.2, "below_conduction_edge_in_hse06_ev": 5.28}], "u_by_charge_in_hse06_ev": {"+1": 2.48}, "states_in_hse06": [{"charge": "+2", "unpaired_electrons": 2, "carriers": "on or beside the defect", "lowest_of_the_charges_tried_at_fermi_levels": "below 1.70 eV", "formation_energy_in_r2scan_ev": -1.7, "correction_included_in_hse06_ev": 1.98, "bonds_of_the_added_Ni": "O at 2.00, O at 2.05, O at 2.08, O at 2.17 Å", "atoms_with_most_spin": [{"atom": "Ni109", "spin": 1.82}], "other_minima": [{"uncorrected_energy_over_this_in_hse06_ev": 0.23, "unpaired_electrons": 2}], "unpaired_electrons_tried_in_either_method": [0, 2], "starts": {"HSE06": 2, "r²SCAN": 15}, "largest_force_ev_per_angstrom": 0.041, "relaxed_positions_of_atoms_that_moved_over_0.15_angstrom": {"O1": [7.03, 2.35, 7.23], "O6": [6.03, 2.11, 0.6], "O10": [11.2, 1.55, 8.92], "O11": [4.54, 3.18, 3.29], "O16": [8.47, 5.46, 6.54], "O18": [3.35, 10.82, 6.18], "O19": [2.76, 3.73, 0.37], "O21": [8.04, 3.67, 0.02], "O22": [11.16, 9.69, 0.53], "O24": [7.35, 6.53, 1.75], "O25": [7.3, 1.04, 4.9], "O29": [10.82, 0.03, 4.92], "O30": [2.43, 2.01, 2.42], "O34": [10.14, 0.12, 10.85], "O35": [3.62, 1.26, 0.18], "O36": [9.02, 3.06, 5.68], "O39": [9.06, 4.52, 2.3], "O41": [9.45, -0.37, 1.44], "O44": [6.78, 4.59, 3.57], "O45": [9.94, 7.99, 8.22], "O46": [5.93, 10.63, 5.83], "O49": [6.11, 2.31, 9.66], "O51": [0.46, 3.15, 7.46], "O52": [8.48, 6.52, 4.02], "O56": [3.57, 1.13, 4.77], "O57": [0.31, 8.72, 10.04], "O58": [9.94, 2.25, 1.1], "O60": [1.02, 1.83, 0.23], "O61": [11.18, 7.0, 1.24], "O62": [8.27, 10.49, 4.62], "O64": [8.59, 8.07, 5.87], "O69": [-0.12, 0.29, 3.08], "O70": [1.14, 11.36, 4.78], "O71": [10.4, 9.23, 2.69], "Si74": [2.74, 0.2, 5.81], "Si76": [-0.31, 8.82, 2.11], "Si82": [5.02, 0.92, 0.92], "Si86": [8.07, 1.82, 6.14], "Si89": [9.56, 0.85, 0.33], "Si96": [7.9, 5.48, 2.83], "Si99": [0.27, 0.63, 4.62], "Si104": [-0.37, 0.85, 10.66], "Ni109": [8.4, 8.4, 15.5]}}, {"charge": "+1", "unpaired_electrons": 1, "carriers": "on or beside the defect", "lowest_of_the_charges_tried_at_fermi_levels": "above 1.70 eV and below 4.19 eV", "formation_energy_in_r2scan_ev": -0.75, "correction_included_in_hse06_ev": 0.57, "bonds_of_the_added_Ni": "O at 2.01, O at 2.10, O at 2.11 Å", "atoms_with_most_spin": [{"atom": "Ni109", "spin": 0.97}], "unpaired_electrons_tried_in_either_method": [1, 3], "starts": {"HSE06": 1, "r²SCAN": 14}, "largest_force_ev_per_angstrom": 0.017, "relaxed_positions_of_atoms_that_moved_over_0.15_angstrom": {"O13": [9.97, 10.07, 6.64], "O29": [10.75, 0.1, 5.02], "O45": [9.95, 7.98, 8.19], "O64": [8.58, 7.98, 5.86], "O71": [10.49, 9.33, 2.59], "Ni109": [8.65, 8.62, 15.61]}}, {"charge": "0", "unpaired_electrons": 0, "carriers": "on or beside the defect", "lowest_of_the_charges_tried_at_fermi_levels": "above 4.19 eV", "formation_energy_in_r2scan_ev": 2.03, "bonds_of_the_added_Ni": "O at 1.77, O at 1.96, Si at 2.18 Å", "unpaired_electrons_tried_in_either_method": [0, 2], "starts": {"HSE06": 1, "r²SCAN": 20}, "largest_force_ev_per_angstrom": 0.022, "relaxed_positions_of_atoms_that_moved_over_0.15_angstrom": {"O7": [4.91, 1.02, 2.57], "O8": [8.85, 0.6, 6.92], "O13": [9.84, 10.02, 6.74], "O15": [1.98, 10.49, 0.3], "O19": [2.85, 3.67, 0.4], "O22": [11.0, 9.68, 1.0], "O23": [8.29, 1.14, -0.72], "O27": [1.18, 5.65, 0.61], "O28": [11.12, 7.77, 6.02], "O29": [10.86, 0.19, 5.35], "O32": [10.66, 6.33, 10.23], "O41": [9.34, -0.31, 1.26], "O45": [9.92, 7.94, 8.32], "O46": [5.85, 10.66, 5.85], "O47": [10.58, 4.7, 0.29], "O61": [11.44, 7.03, 1.23], "O62": [8.25, 10.64, 4.71], "O69": [-0.48, 0.45, 3.28], "O71": [10.91, 8.53, 3.3], "Si76": [-0.22, 8.79, 2.43], "Si78": [11.58, 5.93, 0.09], "Si81": [9.85, 8.41, 6.79], "Si87": [10.11, 10.68, 1.95], "Si92": [9.34, 11.24, 5.84], "Ni109": [8.95, 9.27, 15.25]}}], "notes_on_the_results": {"warnings": ["HSE06 often shares a hole between two O in silica, as at five of our six sites of Al there, where spin resonance finds it on one."]}}